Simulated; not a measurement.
{"formula": "SrAl3(BO3)4", "space_group": "R32", "property": "band gap", "method": {"name": "HSE06, without phonons or spin–orbit coupling", "program": "dft", "known_error": "We have no test on such magnets, and in our tests on 44 magnetic insulators of 3d metals HSE06 missed the measured gap by 0.7 eV on average."}, "notes": ["HSE06's band edges were sought on its k-mesh, at points where the ground state's bands lie at or near their edges, and where its own levels pointed to a narrower gap. So a place that symmetry doesn't fix is usually taken from those bands, and is only rough.", "Coordinates of k are in the reciprocal axes of the conventional cell.", "The remaining notes are on the crystal's structure and ground state.", "r²SCAN can choose the wrong magnetic order, or give one to a crystal that really has none."], "caution": "The crystal's structure or ground state is in some doubt; see the notes after the results.", "structure": {"cell": {"a": 9.328, "c": 7.45}, "sites": [["Sr", "3a", 0, 0, 0], ["Al", "9d", 0.5585, 0, 0], ["B", "3b", 0, 0, 0.5], ["B", "9e", 0.4394, 0, 0.5], ["O", "9e", 0.589, 0, 0.5], ["O", "9e", 0.8519, 0, 0.5], ["O", "18f", 0.0361, 0.2256, 0.1982]], "relaxed_in": "r²SCAN", "starting_structure": "a calculated one from the Alexandria database"}, "values": {"band_gap_eV": 0.31, "gap_type": "direct", "valence_top_at": "near k = (0, 1, 0.38)", "conduction_bottom_at": "near k = (0, 1, 0.38)", "least_direct_gap_eV": 0.31}, "ground_state": {"method": "r²SCAN", "program": "dft", "energy_above_hull_meV_per_atom": 64, "band_gap_eV": 0.11, "magnetic_order": "ferromagnetic", "kind_of_order_is_decided_in_this_method": false}, "notes_on_the_results": {"notes": ["Both edges belong to the minority spin.", "The conduction bands are as low at a point near the zone-boundary point k = (1, 0, 0), to within 0.01 eV.", "The remaining notes are on the crystal's structure and ground state.", "The magnetic order is undecided, since a rougher run with opposed spins, which are slight within the atomic spheres, ended near or below parallel spins and wasn't followed up."]}, "run_times": {"this_property": ["HSE06 single point with band energies, 2 runs (20 atoms, 54 k-points, spin-polarised): 63 s (bands at 8 k-points) and 66 s (bands at 6 k-points) on 16 vCPUs (AMD EPYC)."]}}